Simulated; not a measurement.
{"formula": "LaMg2InSi", "space_group": "I4mm", "property": "magnetic moments under pressure", "method": {"name": "r²SCAN, from cells of slightly less and more volume with the shape and atoms relaxed, at 0 K", "program": "dft", "known_error": "In our tests of r²SCAN on three strongly magnetic metals, the net moment's fall with pressure was within 12% of the measured one in two of them, but three times too small in YFe₂, and in 29 crystals whose d ln m/d ln V was 1 or more, another meta-GGA found no magnetic order in half, and typically differed by a factor of two in the rest."}, "caution": "The crystal's structure or ground state is in some doubt; see the notes after the results.", "structure": {"cell": {"a": 4.454, "c": 12.101}, "sites": [["La", "2a", 0, 0, 0], ["Mg", "4b", 0, 0.5, 0.2326], ["In", "2a", 0, 0, 0.3819], ["Si", "2a", 0, 0, 0.5987]], "relaxed_in": "r²SCAN", "starting_structure": "a calculated one from the Open Quantum Materials Database"}, "values": {"log_moment_slope_with_log_volume": 6.34, "hydrostatic_bulk_modulus_GPa": 58.5}, "ground_state": {"method": "r²SCAN", "program": "dft", "energy_above_hull_meV_per_atom": 43, "magnetic_order": "ferromagnetic", "kind_of_order_is_decided_in_this_method": false}, "notes_on_the_results": {"notes": ["With 2% less and more volume (steps of 0.02 in ln V), and the shape and atoms relaxed, in the same magnetic order, the pressure changes by +1.22 and −1.12 GPa, which is a bulk modulus of 58.5 GPa. Each 1% of volume changes a by 0.34% and c by 0.32%.", "The integral of the spin density's size, which is 0.08 μB per atom, changes by −13.66% when squeezed and by +11.72% when stretched, so d ln m/d ln V is 6.34. The net moment changes by −0.042 and +0.037 μB per formula unit.", "The remaining notes are on the crystal's structure and ground state.", "The magnetic order is undecided, since the lowest states are too close to rank with confidence. DFT often gives a metal weak moments that the real one lacks, so this one's may not be real."]}, "run_times": {"this_property": ["r²SCAN relaxation in a fixed cell, 5 runs (5 atoms, 800 k-points, spin-polarised): from 18 s (1 step) to 26 s (3 steps) on 16 vCPUs (AMD EPYC), summing to 1.9 min."]}}